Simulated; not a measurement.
{"formula": "CaCoRuO6", "space_group": "P312", "property": "magnetic ordering temperature, exchange couplings and magnons", "method": {"name": "r²SCAN+U (U = 2.3 eV on Co) fit to collinear orders' energies, with a classical Monte Carlo", "program": "The DFT code and UppASD 6.0.2", "known_error": "On oxides and fluorides with a U it was mostly too low, and came within a quarter of the measured ordering temperature for 7 of 9 in our first test but only 1 of 11 in a second, where it gave 0.1 to 2 times the measured one, and it was far too high for a ferromagnetic iodide."}, "notes": ["These values belong to the calculated collinear order, which may well not be the real one, and another order would have others.", "The couplings are from the energies of collinear orders, with the relaxed crystal held. 16 runs were made, in cells of up to 36 atoms. The k-meshes have 48 to 108 points.", "The model leaves out anisotropy, which can hold a collinear order against a small gain.", "The Curie–Weiss temperature is much rougher than an ordering temperature, and can have the wrong sign where couplings compete.", "A coupling's neighbours are the number of such pairs that an atom of its first site has, on average.", "With the same couplings, quantum spins S would have mean-field and Curie–Weiss temperatures (S + 1)/S times as large as these classical ones.", "With a U the couplings and magnons may still be too strong. Classical spins order too low, which can hide that in the temperature.", "The remaining notes are on the crystal's structure and ground state.", "r²SCAN+U can choose the wrong magnetic order, or give one to a crystal that really has none."], "caution": "Some of these results are doubtful; see the notes after them.", "values": {"neel_temperature_K": null, "mean_field_temperature_K": null, "curie_weiss_temperature_K": -8.9, "model_keeps_the_order": false, "magnon_bandwidth_meV": null, "mean_spins_with_what_they_induce_μB": {"Ru": 1.0}, "chief_couplings": [{"pair": "Ru–Ru", "distance_Å": 4.96, "neighbours": 2, "spins": "opposed", "J_meV": -6.04}, {"pair": "Ru–Ru", "distance_Å": 4.99, "neighbours": 6, "spins": "67% opposed", "J_meV": 1.34}, {"pair": "Ru–Ru", "distance_Å": 7.04, "neighbours": 12, "spins": "33% opposed", "J_meV": 0.09}, {"pair": "Ru–Ru", "distance_Å": 8.64, "neighbours": 6, "spins": "67% opposed", "J_meV": 0.11}]}, "structure": {"cell": {"a": 4.986, "c": 4.964}, "sites": [["Ca", "1a", 0, 0, 0], ["Co", "1d", "1/3", "2/3", 0.5], ["Ru", "1f", "2/3", "1/3", 0.5], ["O", "6l", 0.003, 0.3816, 0.7089]], "relaxed_in": "r²SCAN+U (U = 2.3 eV on Co)", "starting_structure": "a calculated one from the Alexandria database"}, "ground_state": {"method": "r²SCAN+U", "program": "dft", "energy_above_hull_meV_per_atom": 72, "magnetic_order": "antiferromagnetic"}, "notes_on_the_results": {"notes": ["They are fitted to E = −Σ J e·e over pairs of unit vectors, so a positive J favours parallel spins. There are 5 couplings, out to 8.6 Å, which take in those of longer bonds. The fit misses the energies by 0.08 meV per spin, where those energies span 17 meV per spin. One of the orders lies 5.1 meV per spin below the calculated order.", "All of one atom's couplings add up to: Ru +9.55 meV. In such a sum each counts as positive where it favours this order. In the model, parallel spins lie 5.9 meV per spin above this order, with the structure held.", "Cooled in UppASD, the model ends in another collinear order, 5.0 meV per spin below this order. That gain is 51.4% of the cooled state's energy. In that state the Ru–Ru pairs at 4.99 Å that are opposed in this order have a mean cosine of +1.00, and the Ru–Ru pairs at 7.04 Å that are parallel in this order have a mean cosine of −1.00.", "In a classical Monte Carlo (UppASD) the cooled state orders at 52 K, against 76 K in mean field. Since that state isn't the collinear order that was calculated, neither of its temperatures is given as a value.", "The remaining notes are on the crystal's structure and ground state.", "The crystal has moments on Ru, which has no U, and in our tests on such compounds so narrow a gap in r²SCAN+U was typically a seventh of HSE06's.", "The ground state leaves out spin–orbit coupling, which is strong on Ru, and can change or remove the moments, and with them the order and any gap."]}, "run_times": {"this_property": ["r²SCAN+U single point, 14 runs (spin-polarised): from 23 s (18 atoms, 90 k-points) to 81 s (36 atoms, 48 k-points) on 16 vCPUs (AMD EPYC), summing to 11 min.", "r²SCAN+U single point, 2 runs (18 atoms, 108 k-points, spin-polarised): 1.8 min each on 4 vCPUs (AMD EPYC).", "UppASD, classical Heisenberg Monte Carlo temperature scan with the model's ground state (2 spins and 26 couplings per cell, supercells of some thousands of spins): 20 s on 16 vCPUs (Intel Xeon).", "Together these used 3.4 vCPU-hours."]}}